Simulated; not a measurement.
{"formula": "Cd4TeSe3", "space_group": "P-43m", "property": "point defect", "of": {"defect": "F on Te's site"}, "method": {"name": "r²SCAN+rVV10 supercell at one k-point, searched from several starting structures in PBEsol, corrected for its size, and set against HSE06's band edges, with the energies of the states that are stable or nearly so from a larger supercell of 96 atoms", "program": "VASP 6.6.1, with our DFT code for the band edges and the permittivity, and pydefect 0.10.1 for the correction", "known_error": "Twenty donors' levels were 0.15 eV from measured ones on average, but the seven deeper than 0.1 eV were 0.4 off and the worst 1.4; formation energies were 0.5 eV off for Schottky and Frenkel pairs, nearly all in halides, and a like calculation of neutral oxygen vacancies was 0.8 eV off; those tests had no larger supercell."}, "notes": ["Charges from +1 to −1 were calculated, in a supercell of 48 atoms whose images lie 10.7 Å apart. There, at one mean-value k-point, away from Γ, VASP relaxed nine defect structures with PBEsol, and then, with r²SCAN+rVV10, the best at each charge that the defect held. A relaxation stops, often at its first step in the second functional, once it is predicted to gain under 4 meV more in the first or 8 meV in the second, and that gain is counted. One that runs out of steps may have up to 50 meV left. The size correction (after Kumagai and Oba) uses a static permittivity of 10.2.", "F₂ is taken as no richer than at 1000 K and 1 bar, and all else is at 0 K.", "A DX centre isn't ruled out, since the search has missed that deep state of charge −1 in other such donors. Only the nearest neighbours are listed, so longer bonds may be left out.", "The remaining notes are on the crystal's structure and ground state.", "Without spin–orbit coupling, a narrow gap in r²SCAN+rVV10 of a compound of Sb, Te, Hg or Tl can be too wide as well as too narrow.", "With spin–orbit coupling a gap in r²SCAN+rVV10 is usually too narrow, so it needn't be nearer the real one than the gap without."], "caution": "Some of these results are doubtful; see the notes after them.", "values": {"host_band_gap_eV": 1.4, "stable_charges": [1, 0], "further_charges_may_be_stable": true, "transition_levels": [{"charges": "+1/0", "above_valence_band_eV": 1.39, "below_conduction_band_eV": 0.01, "kind": "shallow donor"}], "formation_energy_with_fermi_level_at_valence_band_top_eV": {"+1": 0.07, "0": 1.46, "-1": 2.96}, "formation_energy_with_fermi_level_in_mid_gap_eV": 0.77, "growth_for_these_energies": {"favours_the_defect": "most", "chemical_potentials_from_elements_at_0_K_eV": {"F": -3.79, "Te": -1.03}, "in_equilibrium_with": ["the phases into which the crystal would decompose, in its place", "elemental Cd", "solid CdSe from the Materials Project", "solid CdF₂ from the Materials Project"]}}, "structure": {"cell": {"a": 6.206}, "sites": [["Cd", "4e", 0.2589, 0.2589, 0.2589], ["Te", "1a", 0, 0, 0], ["Se", "3c", 0, 0.5, 0.5]], "relaxed_in": "r²SCAN+rVV10", "starting_structure": "an ordered model of a disordered alloy, made by putting other elements into a structure from the Materials Project or the Crystallography Open Database and relaxing it with the learned potential PET-OMat"}, "ground_state": {"method": "r²SCAN+rVV10", "program": "our DFT code", "energy_above_hull_meV_per_atom": 11, "magnetic_order": "none"}, "notes_on_the_results": {"notes": ["Aligned by the mean electrostatic potential, HSE06's valence-band top lies 0.25 eV below r²SCAN+rVV10's, and its conduction-band bottom 0.23 eV above r²SCAN+rVV10's, whose gap is 0.92 eV with the supercell's settings. These values leave out spin–orbit coupling, which narrows the ground state's gap by 0.16 eV. Unless it is said below, a deep level stays put while those edges move, so its depth changes by that edge's shift.", "With r²SCAN+rVV10, VASP also relaxed the states that are stable or nearly so in a larger supercell, of 96 atoms whose images lie 15.2 Å apart, and corrected them likewise. That changed their energies by +0.02 eV at +1 and −0.10 eV at −1. The results include those changes, while the structures and any other state's energy are the first cell's. Counting from the valence-band top, the first cell alone gave (+1/0) shallow, about 0.014 eV from the conduction-band bottom by a hydrogen-like model.", "The level (+1/0) is shallow: no deeper state of its electron was found by a search that began in PBEsol, and a hydrogen-like model with a calculated band mass of 0.11 free-electron masses binds it by roughly 0.014 eV. No negative state was found to be stable in the gap (though the crossing (+1/−1) lies only 0.04 eV inside the conduction band).", "At a charge of +1, it has 3 Cd at 2.38 Å, where Te had 4 Cd at 2.78 Å, and lies 0.4 Å off the site.", "At a charge of −1 it or the atoms near it can rearrange, but the best such structure that was found misses being stable by 0.10 eV where it comes nearest: it has 3 Cd at 2.21 to 2.75 Å, where Te had 4 Cd at 2.78 Å, and lies 1.2 Å off the site, and 2 Cd atoms have moved 0.8 to 1.0 Å towards the defect's site.", "These energies put the crystal 11 meV per atom above its competing phases of other formulas, which is within the functional's error, so it is taken as level with them, which narrows the chemical potentials' range or fixes them.", "Another form of this crystal is 3 meV per atom lower, so this one may be unstable to a distortion that this supercell can't hold."]}, "run_times": {"this_property": ["Our DFT code, r²SCAN single point, 2 runs (8 atoms): 8 s (54 k-points) and 12 s (256 k-points) on 4 vCPUs (AMD EPYC).", "Our DFT code, r²SCAN single point with band energies, 3 runs (8 atoms, 5×5×5 k-mesh): from 9 s (bands at 2 k-points) to 17 s (bands at 36 k-points) on 4 vCPUs (AMD EPYC), summing to 36 s.", "Our DFT code, HSE06 single point with band energies (8 atoms, 54 k-points, bands at 1 k-point): 26 s on 16 vCPUs (AMD EPYC).", "Our DFT code, r²SCAN DFPT Γ-point phonons, permittivity and Born charges with their ground state (8 atoms, 5×5×5 k-mesh, 7×7×7 k-mesh for the density and further k-points of its own for the field's response): 76 s on 16 vCPUs (AMD EPYC).", "pydefect, finite-size charge corrections, 13 runs: 2 to 3 s each on 4 vCPUs, summing to 33 s.", "Its runs, timed or not, include those on the perfect crystal, and any on an element, but not those behind its hull of competing phases."]}}